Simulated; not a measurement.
{"material": "amorphous B₃₁H₃₀Si₂₆N₁₃ at 1.733 g/cm³", "family": "covalent amorphous films", "design": {"base": "B", "second": "Si", "second_percent": 26, "third": "H", "third_percent": 30, "fourth": "N", "fourth_percent": 13, "packing": 75}, "nominal_atomic_percent": {"B": 31.0, "H": 30.0, "N": 13.0, "Si": 26.0}, "method": "One cell of this glass, which learned potentials quenched from the melt and DFT then relaxed. One cell's values scatter about the glass's. Springs hindered gas molecules from forming while it was hot, and where there is Si they also hinder any O from bonding to C or H. The density is an input. So fast a quench leaves far more dangling bonds than a real film has, and the composition may really crystallise or unmix. VASP then calculated the cells in r²SCAN+rVV10 at one k-point, without spin. A cell counts as relaxed if no force is over 0.15 eV/Å. A learned potential proposes how the ions follow a strain or a field, and directions in which it slides are pinned. That can leave one cell's modulus a fifth too high. The moduli are Voigt's averages, an upper bound. Neighbours are counted within 0.4 Å of the sum of their covalent radii but not across four-membered rings, and their means are over the atoms other than hydrogen. The mean bond length averages each kind of bond's median, and leaves out bonds to hydrogen. The formation energy is from the elements' crystals and molecules, whose runs had their own cutoff and k-meshes, with no correction. The electrons' responses are plain r²SCAN's. The spectrum is of independent electrons on a finer mesh, with the empty bands raised by HSE06's shift. The index is at 633 nm, from ε∞ in a finite field, with that spectrum's dispersion. A defect's absorption can pull a cell's index below √ε∞.", "check_against_measurements": {"summary": "Against measurements on deposited films, at their measured densities, this method's mean error, and its root-mean-square error in a change, were: Young's modulus 15% high and 31% (9 cases, and 4 with no value); index 31% high and 76% (10 cases, and 7 with no value); dielectric constant κ 4% low and 23% (13 cases, and 1 with no value). Over amorphous materials of all sorts, they were 1% high and 2% for 50 bond lengths, and 1% high and 13% for 53 coordination numbers. The index did no better than predicting no change. No formation energy or thermal conductivity was compared.", "properties": {"Young's modulus": {"bar": "missed, with an error in a change of 31%, against a bar of 22% and 143% for predicting no change", "least_change_taken_as_resolved": "37%"}, "dielectric constant κ": {"bar": "missed, with an error in a change of 23%, against a bar of 15% and 40% for predicting no change", "least_change_taken_as_resolved": "27%"}, "mean bond length": {"bar": "missed, with an error in a change of 2.7% among films, against a bar of 2% and 22% for predicting no change", "least_change_taken_as_resolved": "4%"}, "mean coordination number": {"bar": "missed, with an error in a change of 13% (15% among films), against a bar of 10% and 69% for predicting no change", "least_change_taken_as_resolved": "17%"}}, "failed": {"refractive index": "an error in a change of 76%, against a bar of 3.5% and 18% for predicting no change"}}, "caution": "Some of these results are doubtful; see the notes after them.", "atoms_in_the_cell": {"B": 40, "H": 38, "N": 16, "Si": 33}, "density_g_per_cm3": 1.733, "youngs_modulus_gpa": 61.014, "mean_coordination": 4.27, "mean_bond_length_angstrom": 1.887, "formation_energy_ev_per_atom": -0.123, "pressure_gpa": -0.675, "bulk_modulus_gpa": 44.261, "shear_modulus_gpa": 24.017, "hse06_gap_between_levels_at_gamma_ev": 0.6, "failures": ["It gave no response to a field. Its ε∞ was very uneven or far too large, as a level in the gap can make it, and is left out."], "structure_from_the_learned_potential": {"cubic_cell_side_angstrom": 11.582, "positions_angstrom": {"B": [[11.3, 6.87, 8.495], [0.455, 6.482, 0.881], [7.063, 7.898, 10.261], [3.27, 3.813, 1.489], [11.208, 8.843, 1.709], [5.177, 7.822, 8.161], [0.825, 0.688, 9.731], [5.923, 3.821, 0.198], [5.105, 9.425, 8.922], [5.978, 2.515, 1.581], [10.907, 5.494, 10.436], [1.072, 10.153, 10.956], [3.73, 1.085, 0.374], [0.106, 9.326, 8.744], [5.052, 1.152, 10.839], [5.473, 2.737, 10.317], [2.733, 2.454, 0.586], [6.794, 7.594, 7.462], [4.338, 4.786, 0.527], [4.08, 2.138, 1.832], [6.002, 9.194, 7.424], [3.651, 2.382, 10.592], [7.74, 9.065, 7.786], [6.403, 6.844, 9.017], [11.524, 7.958, 10.788], [6.293, 9.46, 10.243], [4.505, 4.092, 10.537], [10.631, 9.29, 4.13], [11.022, 4.752, 1.43], [7.999, 7.617, 8.779], [7.948, 9.245, 9.542], [2.06, 10.206, 5.297], [5.343, 7.977, 9.902], [2.994, 3.948, 11.357], [0.202, 0.195, 7.537], [5.348, 1.017, 0.988], [1.229, 4.899, 4.815], [6.708, 10.191, 8.69], [6.419, 1.993, 11.566], [4.98, 3.859, 1.852]], "H": [[1.227, 4.381, 3.719], [4.084, 10.057, 8.969], [8.895, 9.741, 10.07], [9.778, 11.504, 11.268], [2.409, 6.89, 6.45], [4.206, 7.357, 7.661], [11.405, 0.662, 6.511], [3.61, 3.674, 4.067], [5.13, 0.263, 10.071], [3.102, 0.082, 0.429], [4.499, 4.853, 9.638], [6.133, 10.105, 11.228], [1.89, 9.814, 0.163], [5.621, 9.7, 6.414], [1.602, 2.119, 0.736], [1.638, 6.469, 0.613], [10.415, 4.658, 9.737], [7.555, 1.705, 11.352], [8.969, 6.938, 8.728], [5.669, 11.572, 1.513], [1.65, 11.227, 5.788], [2.058, 4.488, 10.867], [4.166, 5.262, 7.877], [1.058, 5.399, 2.646], [1.487, 3.71, 8.493], [4.517, 7.579, 10.659], [3.024, 2.055, 9.629], [6.992, 6.947, 6.474], [2.51, 4.264, 2.27], [5.335, 4.5, 2.791], [6.882, 4.531, 0.111], [9.044, 1.189, 9.286], [6.815, 11.372, 8.57], [4.383, 5.979, 0.593], [7.448, 7.359, 11.388], [11.19, 5.891, 7.826], [6.361, 5.669, 9.161], [9.475, 1.554, 5.416]], "N": [[1.347, 9.022, 5.559], [10.298, 3.643, 1.991], [9.336, 5.904, 3.477], [11.505, 8.15, 7.94], [11.433, 7.89, 0.656], [0.196, 5.795, 2.265], [0.814, 1.162, 8.48], [0.709, 0.023, 10.861], [0.348, 9.224, 10.153], [10.922, 8.31, 3.129], [11.261, 6.804, 9.93], [0.493, 6.302, 4.859], [10.197, 9.124, 5.518], [0.063, 10.411, 7.769], [11.23, 5.342, 0.2], [11.229, 10.342, 1.633]], "Si": [[8.822, 4.049, 7.432], [11.523, 9.134, 6.561], [3.288, 4.907, 4.817], [10.908, 11.067, 3.281], [1.652, 2.526, 7.617], [3.18, 1.175, 3.369], [1.858, 7.367, 5.158], [6.025, 2.418, 8.427], [4.462, 0.993, 5.318], [6.604, 1.867, 5.116], [4.481, 8.095, 1.715], [6.844, 7.968, 1.298], [3.947, 2.142, 7.24], [10.812, 1.969, 2.006], [10.957, 0.122, 0.54], [7.594, 10.068, 2.227], [8.278, 1.8, 8.145], [0.802, 1.399, 3.71], [7.409, 8.957, 4.266], [6.667, 3.769, 6.56], [0.613, 3.043, 5.532], [10.969, 6.605, 3.574], [7.416, 2.436, 3.0], [9.22, 4.061, 3.359], [8.902, 0.579, 2.641], [8.349, 0.621, 6.123], [8.616, 9.744, 6.093], [3.724, 10.621, 4.271], [7.976, 6.974, 3.151], [9.897, 3.262, 5.545], [3.712, 6.979, 3.72], [4.474, 4.406, 6.72], [5.127, 8.83, 3.92]]}}, "structure_relaxed_by_dft": {"cubic_cell_side_angstrom": 11.582, "positions_angstrom": {"B": [[11.312, 6.902, 8.49], [0.522, 6.499, 0.863], [7.036, 7.913, 10.218], [3.387, 3.965, 1.41], [11.289, 8.875, 1.709], [5.104, 7.859, 8.149], [0.859, 0.723, 9.731], [6.011, 3.513, 0.117], [5.055, 9.451, 8.926], [5.986, 2.394, 1.603], [10.977, 5.507, 10.419], [1.108, 10.166, 10.915], [3.573, 1.075, 0.611], [0.019, 9.377, 8.764], [4.895, 0.834, 11.069], [5.426, 2.318, 10.358], [2.715, 2.531, 0.664], [6.71, 7.634, 7.427], [4.516, 4.693, 0.35], [4.078, 2.232, 1.919], [5.922, 9.234, 7.409], [3.612, 2.202, 10.684], [7.671, 9.119, 7.725], [6.34, 6.868, 8.979], [11.54, 7.987, 10.788], [6.271, 9.469, 10.23], [4.634, 3.778, 10.455], [10.672, 9.333, 4.12], [11.079, 4.766, 1.408], [7.941, 7.653, 8.711], [7.906, 9.279, 9.491], [1.998, 10.286, 5.405], [5.296, 7.997, 9.895], [3.099, 3.938, 11.3], [0.047, 0.25, 7.559], [5.226, 0.847, 1.172], [1.246, 4.883, 4.796], [6.638, 10.225, 8.678], [6.339, 1.582, 0.087], [5.106, 3.816, 1.768]], "H": [[1.208, 4.374, 3.696], [4.043, 10.087, 8.978], [8.873, 9.757, 10.007], [9.764, 11.505, 11.273], [2.445, 6.923, 6.492], [4.115, 7.416, 7.663], [11.209, 0.728, 6.55], [3.797, 3.755, 4.016], [4.834, 11.462, 10.394], [2.858, 0.14, 0.804], [4.701, 4.442, 9.476], [6.138, 10.082, 11.24], [1.994, 9.814, 0.038], [5.519, 9.741, 6.403], [1.547, 2.33, 0.842], [1.702, 6.503, 0.588], [10.506, 4.661, 9.718], [7.442, 1.17, 11.469], [8.915, 6.979, 8.654], [5.479, 11.45, 1.816], [1.55, 11.278, 5.927], [2.215, 4.524, 10.765], [3.953, 5.344, 7.909], [1.137, 5.404, 2.606], [1.398, 3.738, 8.541], [4.469, 7.616, 10.667], [2.947, 1.826, 9.751], [6.875, 6.986, 6.429], [2.711, 4.589, 2.158], [5.519, 4.528, 2.646], [7.027, 4.12, 11.516], [9.339, 1.26, 9.211], [6.695, 11.423, 8.58], [4.704, 5.864, 0.301], [7.521, 7.319, 11.282], [11.232, 5.926, 7.808], [6.298, 5.687, 9.108], [9.52, 1.578, 5.3]], "N": [[1.305, 9.065, 5.611], [10.308, 3.677, 1.956], [9.374, 5.993, 3.379], [11.445, 8.191, 7.948], [11.491, 7.911, 0.66], [0.268, 5.808, 2.251], [0.76, 1.177, 8.467], [0.738, 0.04, 10.856], [0.299, 9.267, 10.165], [11.033, 8.341, 3.135], [11.289, 6.826, 9.922], [0.531, 6.312, 4.86], [10.144, 9.159, 5.483], [11.496, 10.461, 7.786], [11.302, 5.356, 0.183], [11.271, 10.385, 1.643]], "Si": [[8.791, 4.145, 7.414], [11.437, 9.179, 6.58], [3.291, 4.91, 4.784], [10.989, 11.095, 3.305], [1.561, 2.562, 7.651], [3.108, 1.274, 3.429], [1.831, 7.415, 5.238], [6.186, 2.193, 8.515], [4.5, 1.012, 5.425], [6.6, 1.995, 5.174], [4.586, 7.908, 1.789], [6.912, 8.048, 1.135], [3.845, 2.304, 7.189], [10.766, 1.981, 1.984], [10.985, 0.118, 0.501], [8.043, 9.85, 2.155], [8.482, 1.888, 8.154], [0.74, 1.476, 3.735], [7.3, 8.972, 4.226], [6.563, 3.759, 6.749], [0.556, 3.092, 5.561], [11.046, 6.638, 3.546], [7.408, 2.465, 3.024], [9.23, 4.152, 3.301], [8.904, 0.561, 2.817], [8.379, 0.703, 6.075], [8.563, 9.79, 6.032], [3.625, 10.738, 4.35], [8.252, 7.288, 2.916], [9.84, 3.353, 5.51], [3.711, 7.002, 3.761], [4.396, 4.549, 6.752], [5.049, 9.024, 3.79]]}}, "notes_on_the_results": {"known_limit": "A later test found that the cells of amorphous B₃₁H₃₀Si₂₆N₁₃ at 1.733 g/cm³ (a packing of 75) have partly unmixed. On average, Si is 47% of the atoms in a cell's richer half and 10% in the other, where a random mix would give about 32% and 20%. The means over the cells may therefore depend on their size, and needn't be a uniform film's. "}, "run_times": ["melt and quenches on learned NEPs in LAMMPS, and an anneal on PET-MAD-S 1.6, 6 runs (127 atoms): 6,360 to 8,201 s each on 4 vCPUs (AMD EPYC).", "r²SCAN+rVV10 relaxation in VASP, 6 runs (127 atoms): 679 to 1,544 s each on 16 vCPUs (AMD EPYC, Intel Xeon).", "r²SCAN response to a field in VASP, 4 runs (127 atoms): 794 to 2,305 s each on 16 vCPUs (AMD EPYC, Intel Xeon).", "r²SCAN+rVV10 force constants in VASP, 3 runs (127 atoms): 676 to 980 s each on 16 vCPUs (AMD EPYC, Intel Xeon).", "r²SCAN+rVV10 elastic constants in VASP, 6 runs (127 atoms): 693 to 1,803 s each on 16 vCPUs (AMD EPYC, Intel Xeon).", "HSE06 levels in VASP, 4 runs (127 atoms): 98 to 156 s each on 16 vCPUs (AMD EPYC, Intel Xeon).", "r²SCAN optical spectrum in VASP, 4 runs (127 atoms): 503 to 842 s each on 16 vCPUs (AMD EPYC).", "r²SCAN+rVV10 force constants in VASP, with no result: 645 s on 16 vCPUs (AMD EPYC)."]}